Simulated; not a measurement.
{"formula": "MgZnS2", "space_group": "Pmc2_1", "property": "surface energy and band edges", "of": {"face": "(0 1 0)", "termination": "ZnS, with MgS at 1.14 Å beneath it as cut"}, "method": {"name": "r²SCAN on a slab, with HSE06 for the band edges that are marked so", "program": "dft", "known_error": "In our tests on ten faces, ionisation energies were on average 0.4 eV off in HSE06 and 0.8 in r²SCAN, and up to 1.1 and 1.7 too low (MgO), and seven faces' affinities 0.3 and 0.4 eV off on average, and up to 0.9 and 1.2; the surface energy is untested."}, "notes": ["The band edges are the crystal's own, and leave out the face's states in the gap.", "The cut breaks 8.0 Zn–S (2.34 Å) bonds per nm², for the two new faces together.", "The slab is bare and stoichiometric. A learned potential (PET-OMat) chose its cut and starting positions, from which r²SCAN relaxed it, with its middle held. A reconstruction may have been missed.", "The remaining notes are on the crystal's structure and ground state.", "The gap in r²SCAN is typically 20 to 30% too narrow, by our tests."], "values": {"surface_energy_J_per_m2": 0.49, "ionisation_energy_eV": 6.93, "electron_affinity_eV": 3.63, "ionisation_energy_hse06_eV": 7.36, "electron_affinity_hse06_eV": 3.47, "gap_at_face_eV": 3.12, "filled_surface_states_above_valence_top_eV": 0.19, "tensile_surface_stress_averaged_over_directions_N_per_m": 0.0, "outer_atoms_move_out_from_slab_middle_A": {"Zn": -0.53, "S": 0.11}}, "structure": {"cell": {"a": 3.906, "b": 6.795, "c": 6.368}, "sites": [["Mg", "2a", 0, 0.1708, 0], ["Zn", "2b", 0.5, 0.336, 0.5], ["S", "2a", 0, 0.1737, 0.3853], ["S", "2b", 0.5, 0.3434, 0.8679]], "relaxed_in": "r²SCAN", "starting_structure": "a calculated one from the Alexandria database", "slab": {"atoms": 24, "thickness_A": 20.4, "surface_cell": {"a": 3.91, "b": 6.37, "gamma": 90.0}}}, "ground_state": {"method": "r²SCAN", "program": "dft", "energy_above_hull_meV_per_atom": 26, "magnetic_order": "none"}, "run_times": {"this_property": ["The learned potential PET-OMat, first guess at the structure, which DFT may not use (8 atoms): 8 s on 4 vCPUs (Intel Xeon).", "The learned potential PET-OMat, screening and relaxations of candidate slabs, 3 runs (at most 128 atoms): from 35 s (1 face) to 4.7 min (13 faces) on 16 vCPUs (AMD EPYC), summing to 6.0 min.", "r²SCAN relaxation in a fixed cell (16 atoms, 15 k-points, cell with vacuum, 4 steps): 22 s on 4 vCPUs (AMD EPYC).", "r²SCAN relaxation in a fixed cell, 5 runs (cell with vacuum): from 13 s (24 atoms, 9 k-points, 4 steps) to 27 s (48 atoms, 9 k-points, 5 steps) on 16 vCPUs (AMD EPYC), summing to 95 s.", "r²SCAN single point, 9 runs: from 8 s (8 atoms, 84 k-points) to 37 s (24 atoms, 24 k-points, cell with vacuum) on 4 vCPUs (AMD EPYC), summing to 2.8 min.", "r²SCAN single point, 4 runs (12 k-points, cell with vacuum): from 12 s (32 atoms) to 20 s (48 atoms) on 16 vCPUs (AMD EPYC), summing to 70 s.", "r²SCAN single point with band energies, 3 runs (cell with vacuum): from 23 s (24 atoms, 24 k-points, bands at 26 k-points) to 40 s (40 atoms, 12 k-points, bands at 16 k-points) on 16 vCPUs (AMD EPYC), summing to 1.7 min.", "r²SCAN single point with band energies, 2 runs (8 atoms, bands at 1 k-point): 7 s (45 k-points) and 8 s (54 k-points) on 4 vCPUs (AMD EPYC).", "HSE06 single point with band energies (8 atoms, 45 k-points, bands at 1 k-point): 9 s on 16 vCPUs (AMD EPYC).", "HSE06 single point, 3 runs (cell with vacuum): from 17 s (24 atoms, 4 k-points) to 31 s (32 atoms, 4 k-points) on 16 vCPUs (AMD EPYC), summing to 69 s.", "Together these used 3.4 vCPU-hours.", "These runs were for 3 cuts of its faces together."]}}